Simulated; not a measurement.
{"formula": "Ca4P2Te", "space_group": "Fd-3m", "property": "orbital make-up of the electronic states", "method": {"name": "r²SCAN+rVV10, with Löwdin's projections of the states", "program": "our DFT code", "known_error": "In our tests on 61 crystals, our DFT code and VASP agreed within 0.05 eV on a centre and 1 point on a share nine times in ten, but another choice of orbitals often changes a share by 10 to 60% of itself, and typically moves a centre by 0.1 eV, or by 0.3 for an early metal's d and 0.7 for a metal's p."}, "notes": ["Our DFT code projects the states on free atoms' orbitals, made orthogonal by Löwdin's method, and our own script averages over energy, so counts and shares are approximate.", "A shell's centre is the mean energy of the middle 80% of its filled states, over all its element's atoms, and its marks are the means around their 10% and 90% points. Its count includes its share of the bonds, so a formally empty shell has one too.", "Energies are from the valence-band top, and states are counted down to −17 eV. A shell may have gaps between its marks, so its centre is a mean and needn't be a level. Weight in a distant band can pull a mark far out, and the centre too.", "The shares of the highest filled and the lowest empty state are means over any states that are degenerate with them. Those within 0.3 eV can differ, since a flatter band nearby can outweigh that state.", "The rest of the states lies in shells that aren't named, such as most elements' outer s, or in no orbital, as between the atoms. At the lowest empty state it is so large that the named shells are a poor description. Most metals' empty p shells aren't projected on, so their neighbours' counts and shares take in part of that weight.", "The empty d shell of Ca is projected on for the shares, and not for the counts.", "The d shell of Ca is wide enough to take in part of the neighbours' states, so its weight in the filled states can be too high.", "These states are calculated without spin–orbit coupling, which would split Te 5p.", "The remaining notes are on the crystal's structure and ground state.", "The gap in r²SCAN+rVV10 is typically 20 to 30% too narrow, by our tests."], "values": {"filled_shells": {"P 3p": {"electrons_per_atom": 5.0, "centre_eV": -0.66, "lower_mark_eV": -1.7, "upper_mark_eV": -0.1}, "Te 5s": {"electrons_per_atom": 1.8, "centre_eV": -9.88, "lower_mark_eV": -9.9, "upper_mark_eV": -9.8}, "Te 5p": {"electrons_per_atom": 5.4, "centre_eV": -1.43, "lower_mark_eV": -2.0, "upper_mark_eV": -0.7}}, "shares_within_0.3_eV_of_the_valence_band_top_percent": {"P 3p": 76, "Ca 3d": 21, "Te 5p": 1, "the rest": 2}, "shares_within_0.3_eV_of_the_conduction_band_bottom_percent": {"Ca 3d": 65, "P 3p": 1, "the rest": 34}, "shares_of_the_highest_filled_state_percent": {"P 3p": 80, "Ca 3d": 19, "the rest": 2}, "shares_of_the_lowest_empty_state_percent": {"Ca 3d": 53, "the rest": 47}}, "structure": {"origin_choice": 2, "cell": {"a": 12.287}, "sites": [["Ca", "32e", 0.2312, 0.2312, 0.2312], ["P", "16c", 0, 0, 0], ["Te", "8b", 0.375, 0.375, 0.375]], "relaxed_in": "r²SCAN+rVV10", "starting_structure": "a calculated one from the Alexandria database"}, "ground_state": {"method": "r²SCAN+rVV10", "program": "our DFT code", "energy_above_hull_meV_per_atom": 77, "magnetic_order": "none"}, "notes_on_the_results": {"notes": ["The remaining notes are on the crystal's structure and ground state.", "The crystal's relaxation began in space group I4_1/amd with 14 atoms in the primitive cell, and ended within 0.03 Å of the higher symmetry of space group Fd-3m.", "The crystal lies 77 meV per atom above another structure of this formula, one built by analogy with a form of Ca₄Sb₂Te, in space group I-42d."]}, "run_times": {"this_property": ["Our DFT code, r²SCAN+rVV10 single point with density of states, 2 runs (14 atoms, 4×4×4 k-mesh, 9×9×9 k-mesh for the density of states): 28 to 31 s each on 16 vCPUs (AMD EPYC).", "Of these, the runs added for the analysis of the shells (methods run: r²SCAN+rVV10) used 8.3 vCPU-minutes.", "Of these, the runs added for the analysis of the band edges (methods run: r²SCAN+rVV10) used 7.5 vCPU-minutes.", "A calculation may also rest on runs that weren't added for it."]}}